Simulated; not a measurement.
{"formula": "KBa4Sb3O12", "space_group": "Im-3m", "property": "Bader charges", "method": {"name": "r²SCAN, with Bader's analysis of the density", "program": "our DFT code", "known_error": "In our tests on over 100 crystals, our DFT code's and VASP's mean charges of an element differed by 0.01 e in the median, and by about 0.3 e at most, in perchlorates, where our DFT code's match a calculation with all the electrons."}, "notes": ["Sites are numbered by element in the order of the structure's list, and are given only where an element's atoms differ by 0.05 e or more.", "A Bader charge is not an oxidation state: in a salt it's usually smaller, and in an alloy it also counts how the atoms share the space.", "Our own script averages the atoms' charges, and gives any maximum of the density on a bond between two like atoms of a non-metal or metalloid to those atoms.", "The values leave out spin–orbit coupling.", "The remaining notes are on the crystal's structure and ground state.", "The gap in r²SCAN is typically 20 to 30% too narrow, by our tests."], "values": {"mean_charges_e": {"K": 0.82, "Ba": 1.61, "Sb": 2.96, "O": -1.35}, "charges_of_unlike_sites_e": {"O1": -1.4, "O2": -1.3}, "mean_basin_volumes_Å3": {"K": 13.7, "Ba": 23.1, "Sb": 9.3, "O": 13.9}}, "structure": {"cell": {"a": 8.437}, "sites": [["K", "2a", 0, 0, 0], ["Ba", "8c", 0.25, 0.25, 0.25], ["Sb", "6b", 0, 0.5, 0.5], ["O", "12d", 0.25, 0, 0.5], ["O", "12e", 0.279, 0, 0]], "relaxed_in": "r²SCAN", "starting_structure": "a calculated one from the Alexandria database"}, "ground_state": {"method": "r²SCAN", "program": "our DFT code", "energy_above_hull_meV_per_atom": 14, "magnetic_order": "none"}, "run_times": {"this_property": ["Our DFT code, r²SCAN single point with Bader charges (20 atoms, 5×5×5 k-mesh): 19 s on 4 vCPUs (Intel Xeon)."]}}